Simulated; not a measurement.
{"formula": "Na2ZnPt2O6", "space_group": "C2/m", "property": "lattice thermal conductivity", "of": {"temperature_K": 300}, "method": {"name": "the phonons' Boltzmann equation with three-phonon, four-phonon and isotope scattering, and wave-like tunnelling between branches, on forces from r²SCAN", "program": "The DFT code, phono3py 4.13 and FourPhonon 1.3, with our own scripts for the force constants", "known_error": "In our test of r²SCAN near 300 K on 44 crystals that are bonded in three dimensions, it lay typically 13% above single crystals' measured values and 50% above polycrystals', and one in ten was off by a factor of 2."}, "notes": ["The crystal is taken as perfectly ordered, and any mixing of its elements on one kind of site, as in a solid solution, would usually lower the conductivity, and greatly if their masses differ widely.", "The conductivity is a mean over directions, for the perfect lattice as it is at 0 K, whether or not that survives to this temperature.", "The force constants were fitted to the forces in 128 randomly displaced supercells, with Born charges found by perturbation theory with r²SCAN.", "The strongest bonds set the cubic forces' share, which says little of a loosely held atom.", "The carriers' medians are weighted by the heat that each mode carries, and that of the free path needn't be the product of the other two. These medians follow whichever modes still carry the heat, so more scattering can raise them.", "The carriers' speed along a direction is only its part that way, and the figures that name no direction are of the mean.", "Branches are counted from the lowest at each wavevector.", "The phonons' mesh has 810 wavevectors, and a listed mode's share of the heat is that of all its equivalent wavevectors together. The modes nearest Γ also stand for the longer waves that the mesh misses, so their shares, and those of the lowest frequencies, depend on the mesh.", "Tunnelling between branches is in the conductivity, and is left out of the shares of the heat and of the medians.", "An element's sites are numbered in the order in which the structure lists them.", "Wavevectors q are in the reciprocal axes of the conventional cell.", "The values leave out spin–orbit coupling.", "The remaining notes are on the crystal's structure and ground state.", "The gap of an oxide of Zn, Cd, In or tetravalent Sn in r²SCAN is often half the real one."], "structure": {"cell": {"a": 5.308, "b": 9.346, "c": 5.592, "beta": 108}, "sites": [["Na", "4g", 0, 0.1626, 0], ["Zn", "2c", 0, 0, 0.5], ["Pt", "4h", 0, 0.3346, 0.5], ["O", "4i", 0.2743, 0, 0.308], ["O", "8j", 0.2336, 0.1754, 0.6949]], "relaxed_in": "r²SCAN", "starting_structure": "a calculated one from the Alexandria database"}, "values": {"conductivity_W_per_m_K": 7.9, "conductivity_by_axis_W_per_m_K": {"a": 12, "b": 10, "c": 3.1}, "principal_conductivities_W_per_m_K": [2.2, 10, 12], "isotopically_pure_conductivity_W_per_m_K": 8.0, "conductivity_in_100_nm_grains_W_per_m_K": 5.4, "conductivity_by_axis_within_one_100_nm_grain_W_per_m_K": {"a": 7.8, "b": 6.9, "c": 2.2}, "frequency_below_which_heat_is_carried_in_100_nm_grains_cm-1": {"50%": 87, "90%": 190}, "percent_of_heat_by_the_lowest_three_branches_in_100_nm_grains": 69, "lattice_thermal_diffusivity_mm2_per_s": 3.0, "isochoric_heat_capacity_MJ_per_m3_K": 2.68, "heat_carriers": {"median_free_path_nm": 28, "median_speed_km_per_s": 3.0, "median_lifetime_ps": 9.1, "percent_of_heat_capacity_that_carries_half_the_heat": 1.4}, "heat_carriers_along_the_best_direction": {"median_speed_km_per_s": 2.7, "median_lifetime_ps": 8.3, "percent_of_heat_capacity_that_carries_half_the_heat": 0.89}, "heat_carriers_along_the_worst_direction": {"median_speed_km_per_s": 1.7, "median_lifetime_ps": 15, "percent_of_heat_capacity_that_carries_half_the_heat": 0.37}, "frequency_below_which_heat_is_carried_cm-1": {"50%": 70, "90%": 163}, "percent_of_heat_by_frequency_cm-1": {"0 to 25": 7, "25 to 50": 23, "50 to 75": 22, "75 to 100": 19, "100 to 125": 10, "125 to 150": 5, "150 to 175": 4, "175 to 200": 3, "200 to 225": 1, "over 225": 5}, "percent_of_heat_by_branch": {"1": 17, "2": 28, "3": 33, "4": 5, "5": 2, "6": 4, "7 to 33": 12}, "modes_that_carry_the_most_heat": [{"branch": 3, "at": "q = (0, 1/5, 0)", "equivalent_wavevectors": 2, "frequency_cm-1": 39, "speed_km_per_s": 5.5, "lifetime_ps": 74, "percent_of_heat": 4.3}, {"branch": 3, "at": "q = (1/9, 0, 0)", "equivalent_wavevectors": 2, "frequency_cm-1": 39, "speed_km_per_s": 5.6, "lifetime_ps": 63, "percent_of_heat": 3.6}, {"branch": 2, "at": "q = (1/9, 0, −1/9)", "equivalent_wavevectors": 2, "frequency_cm-1": 23, "speed_km_per_s": 3.0, "lifetime_ps": 160, "percent_of_heat": 2.8}, {"branch": 3, "at": "q = (1/9, 1/5, 0)", "equivalent_wavevectors": 4, "frequency_cm-1": 57, "speed_km_per_s": 5.5, "lifetime_ps": 23, "percent_of_heat": 2.2}, {"branch": 3, "at": "q = (1/9, 1/5, −1/9)", "equivalent_wavevectors": 4, "frequency_cm-1": 57, "speed_km_per_s": 5.4, "lifetime_ps": 22, "percent_of_heat": 2.0}, {"branch": 2, "at": "q = (0, 1/5, 0)", "equivalent_wavevectors": 2, "frequency_cm-1": 23, "speed_km_per_s": 3.3, "lifetime_ps": 82, "percent_of_heat": 1.7}, {"branch": 2, "at": "q = (1/9, 1/5, 0)", "equivalent_wavevectors": 4, "frequency_cm-1": 32, "speed_km_per_s": 3.2, "lifetime_ps": 44, "percent_of_heat": 1.5}, {"branch": 3, "at": "q = (0, 1/5, 1/9)", "equivalent_wavevectors": 4, "frequency_cm-1": 44, "speed_km_per_s": 4.9, "lifetime_ps": 18, "percent_of_heat": 1.4}], "heat_capacity_weighted_anharmonic_linewidth_percent_of_frequency": 2.0, "cubic_forces_at_classical_thermal_displacements_percent_of_harmonic": 14, "four_phonon_percent_of_heat_carrying_phonons_scattering": 8, "tunnelling_percent_of_conductivity": 4}, "ground_state": {"method": "r²SCAN", "program": "dft", "energy_above_hull_meV_per_atom": 0, "magnetic_order": "none"}, "notes_on_the_results": {"notes": ["The direction of the lowest principal value lies along the normal to a and b.", "The conductivity would be 10% higher without four-phonon scattering, and 1% lower in the relaxation-time approximation.", "Our own correction for the longest sound waves, which phono3py's mesh samples poorly, gives 11% of the conductivity.", "The grains' walls are taken to scatter every phonon. The conductivity in grains includes 0.29 W/(m K) of tunnelling, which was calculated again with the walls' scattering added to the modes' widths. The values by axis within one grain include tunnelling.", "Tunnelling isn't calculated again for the mean values without four-phonon scattering and with one isotope of each element, but is held at 0.28 W/(m K).", "By the fitted force constants, the lowest optical mode at Γ is 112 cm⁻¹, with 69% of its kinetic energy on Zn, 19% on Na and 12% on Pt; and the lowest mode of the waves that double the cell, at q = (0, 0, 1/2), is 44 cm⁻¹, moving the atoms mostly along a, with 69% of its kinetic energy on Pt, 16% on O (10% on O2) and 15% on Zn. A mode can be low because its atoms are heavy, so these shares needn't show which atom is held most loosely.", "A separate calculation of its harmonic spectrum, by frozen waves, found no imaginary mode at its own wavevectors."]}, "run_times": {"this_property": ["Drawing of randomly displaced supercells: 2 s on 4 vCPUs (AMD EPYC).", "r²SCAN single point, 30 runs: from 5 s (55 atoms, 2×2×2 k-mesh) to 29 s (55 atoms, 9 k-points) on 16 vCPUs, summing to 6.2 min.", "r²SCAN single point, 102 runs: from 11 s (33 atoms, 6 k-points) to 70 s (44 atoms, 12 k-points) on 4 vCPUs (Intel Xeon), summing to 53 min.", "r²SCAN DFPT permittivity and Born charges with their ground state (11 atoms, 5×5×5 k-mesh, further k-points of its own for the field's response): 8 s on 16 vCPUs (AMD EPYC).", "phono3py and FourPhonon, phonon Boltzmann transport with three-phonon scattering and randomly sampled four-phonon processes, after a fit of force constants to given forces (11 atoms, 810 three-phonon q-points): 4.8 min on 16 vCPUs (AMD EPYC).", "Together these used 6.5 vCPU-hours."]}}